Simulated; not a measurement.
{"formula": "Ag3Ge5P6", "space_group": "I-43m", "property": "elastic stiffness", "method": {"name": "r²SCAN, from the stresses under strains of about 1% with the atoms relaxed, at 0 K", "program": "dft", "known_error": "In our tests of r²SCAN on semiconductors and insulators without moments, the bulk modulus was typically 6% from the measured one (167 crystals), and the shear modulus 4%, mostly too high (57)."}, "notes": ["The constants are the independent ones, in Voigt's notation.", "The first three moduli are a polycrystal's, as Hill's means of Reuss's and Voigt's bounds, and they give the sound speeds and the Debye temperature. The hydrostatic bulk modulus is a single crystal's, in the limit of zero pressure. The minimum conductivity is Cahill's estimate of what vibrations alone would carry in the same solid fully disordered, at high temperature, and isn't the crystal's.", "An elastically stable crystal can still have unstable vibrations."], "values": {"bulk_modulus_GPa": 73.4, "shear_modulus_GPa": 40.7, "young_modulus_GPa": 103, "poisson_ratio": 0.27, "elastically_stable": true, "elastic_constants_GPa": {"C11": 110, "C12": 55.2, "C44": 53.1}, "density_g_per_cm3": 5.21, "hydrostatic_bulk_modulus_GPa": 73.4, "bulk_modulus_bounds_GPa": [73.4, 73.4], "shear_modulus_bounds_GPa": [38.6, 42.8], "universal_anisotropy_index": 0.54, "bulk_over_shear_modulus": 1.8, "young_moduli_along_x_y_z_GPa": [73.1, 73.1, 73.1], "linear_compressibilities_along_x_y_z_per_TPa": [4.54, 4.54, 4.54], "longitudinal_sound_speed_km_per_s": 4.95, "transverse_sound_speed_km_per_s": 2.79, "mean_sound_speed_km_per_s": 3.11, "debye_temperature_K": 342, "minimum_lattice_thermal_conductivity_W_per_m_K": 0.8}, "structure": {"cell": {"a": 10.358}, "sites": [["Ag", "12e", 0.1951, 0, 0], ["Ge", "8c", 0.2123, 0.2123, 0.2123], ["Ge", "12d", 0.25, 0.5, 0], ["P", "24g", 0.1284, 0.1284, 0.6391]], "relaxed_in": "r²SCAN", "starting_structure": "a measured one from the Crystallography Open Database"}, "ground_state": {"method": "r²SCAN", "program": "dft", "energy_above_hull_meV_per_atom": 0, "magnetic_order": "none"}, "notes_on_the_results": {"notes": ["The remaining notes are on the crystal's structure and ground state.", "At its size, the gap in r²SCAN is typically 20 to 40% too narrow, by our tests, and can be under half the real one."]}, "run_times": {"this_property": ["r²SCAN relaxation in a fixed cell for the elastic constants, 3 runs (28 atoms, 5×5×5 k-mesh): from 36 s (4 steps) to 2.0 min (5 steps) on 16 vCPUs (AMD EPYC), summing to 4.2 min."]}}